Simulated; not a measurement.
{"formula": "ZrPt2Cu2", "space_group": "C2/m", "property": "orbital make-up of the electronic states", "method": {"name": "r²SCAN, with Löwdin's projections of the states", "program": "our DFT code", "known_error": "In our tests on 61 crystals, our DFT code and VASP agreed within 0.05 eV on a centre and 1 point on a share nine times in ten, but another choice of orbitals often changes a share by 10 to 60% of itself, and typically moves a centre by 0.1 eV, or by 0.3 for an early metal's d and 0.7 for a metal's p."}, "notes": ["Our DFT code projects the states on free atoms' orbitals, made orthogonal by Löwdin's method, and our own script averages over energy, so counts and shares are approximate.", "A shell's centre is the mean energy of the middle 80% of its filled states, over all its element's atoms, and its marks are the means around their 10% and 90% points. Its count includes its share of the bonds, so a formally empty shell has one too.", "Energies are from the Fermi level, and states are counted down to −12 eV, or −17 for Zr 4d. A shell may have gaps between its marks, so its centre is a mean and needn't be a level. Weight in a distant band can pull a mark far out, and the centre too.", "Densities of states are of both spins, and are converged to about 5%, except beside narrow peaks and in dips. Those at the Fermi level are averaged over about 0.1 eV, so beside a steep edge they take in its tail.", "The rest of the states lies in shells that aren't named, such as most elements' outer s, or in no orbital, as between the atoms. Most metals' empty p shells aren't projected on, so their neighbours' counts and shares take in part of that weight.", "These states are calculated without spin–orbit coupling, which would split Pt 5d."], "structure": {"cell": {"a": 8.638, "b": 3.953, "c": 6.071, "beta": 133.77}, "sites": [["Zr", "2a", 0, 0, 0], ["Pt", "4i", 0.2057, 0, 0.6214], ["Cu", "4i", 0.4087, 0, 0.2222]], "relaxed_in": "r²SCAN", "starting_structure": "a calculated one from the Alexandria database"}, "values": {"filled_shells": {"Zr 4d": {"electrons_per_atom": 3.1, "centre_eV": -3.1, "lower_mark_eV": -5.7, "upper_mark_eV": -0.4}, "Pt 5d": {"electrons_per_atom": 9.0, "centre_eV": -3.5, "lower_mark_eV": -5.4, "upper_mark_eV": -1.3}, "Cu 3d": {"electrons_per_atom": 9.7, "centre_eV": -2.81, "lower_mark_eV": -4.4, "upper_mark_eV": -1.6}}, "states_at_the_fermi_level_per_eV_per_atom": 0.46, "mean_states_per_eV_per_atom_in_ranges_from_the_fermi_level": {"−1.5 to 0 eV": 0.69, "−0.3 to 0 eV": 0.52, "0 to 0.3 eV": 0.4, "0 to 1.5 eV": 0.29}, "shares_at_the_fermi_level_percent": {"Zr 4d": 32, "Pt 5d": 26, "Cu 3d": 9, "the rest": 34}, "states_at_the_fermi_level_per_eV_per_atom_of_its_element": {"Zr 4d": 0.73, "Pt 5d": 0.29, "Cu 3d": 0.1}}, "ground_state": {"method": "r²SCAN", "program": "our DFT code", "energy_above_hull_meV_per_atom": 102, "magnetic_order": "none"}, "notes_on_the_results": {"notes": ["Within 1.5 eV of the Fermi level the density of states, per eV and atom and averaged over about 0.1 eV, is highest (1.13) at the lower end of that range. Within 1.5 eV of the Fermi level it is lowest (0.18) at +0.90 eV."]}, "run_times": {"this_property": ["Our DFT code, r²SCAN single point with density of states (5 atoms, 11×11×11 k-mesh, 20×20×20 k-mesh for the density of states): 50 s on 16 vCPUs (Intel Xeon)."]}}